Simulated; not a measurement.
{"formula": "Li2Mg8Ni", "space_group": "C2/m", "property": "plasma frequency and Fermi velocity", "method": {"name": "r²SCAN", "program": "The DFT code and BoltzTraP2 26.3.1", "known_error": "In our tests on 28 metals, its plasma frequencies missed the measured ones by 13% in the median and were mostly too high, most of all in the magnets Fe and FeSn, at 1.7 and 2.6 times the measured."}, "notes": ["BoltzTraP2 interpolated the bands from 5597 irreducible k-points. The sums over the Fermi surface are at 300 K, without spin–orbit coupling. The plasma frequency is Drude's, unscreened. All electrons are taken to have one mean free path λ, which isn't calculated. Correlations that make electrons heavier are left out."], "structure": {"cell": {"a": 15.787, "b": 4.713, "c": 5.801, "beta": 93.01}, "sites": [["Li", "4i", 0.3518, 0, 0.8302], ["Mg", "4i", 0.0862, 0, 0.4085], ["Mg", "4i", 0.162, 0, 0.911], ["Mg", "4i", 0.2793, 0, 0.3649], ["Mg", "4i", 0.4669, 0, 0.2335], ["Ni", "2a", 0, 0, 0]], "relaxed_in": "r²SCAN", "starting_structure": "a calculated one from the Alexandria database"}, "values": {"plasma_frequency_eV": 5.68, "rms_fermi_velocity_1e5_m_per_s": 8.45, "resistivity_times_mean_free_path_1e-16_ohm_m2": 13.5, "lowest_plasma_frequency_eV": 5.38, "highest_plasma_frequency_eV": 6.19, "resistivity_times_mean_free_path_along_best_axis_1e-16_ohm_m2": 11.8, "resistivity_times_mean_free_path_along_worst_axis_1e-16_ohm_m2": 14.9}, "ground_state": {"method": "r²SCAN", "program": "dft", "energy_above_hull_meV_per_atom": 20, "magnetic_order": "none"}, "notes_on_the_results": {"notes": ["The plasma frequency is 6.19 eV along b, 5.42 along a and 5.38 normal to the ab plane, with a root mean square of 5.68. On their own k-mesh, these sums have 0.34 states per eV and atom at the Fermi level.", "The resistivity times λ is 11.8 × 10⁻¹⁶ Ω m² along b, 14.4 at 5° from a and 14.9 at 5° from the normal to the ab plane, with a harmonic mean of 13.5."]}, "run_times": {"this_property": ["r²SCAN single point with band energies, 11 runs (11 atoms, 216 k-points): from 5 s (bands at 320 k-points) to 96 s (bands at 1,866 k-points) on 16 vCPUs, summing to 4.4 min.", "BoltzTraP2, band interpolation and Boltzmann transport, 4 runs (11 atoms, 7 bands): from 12 s (104 irreducible k-points) to 25 s (2,008 irreducible k-points) on 4 vCPUs (AMD EPYC), summing to 67 s.", "BoltzTraP2, band interpolation and Boltzmann transport (11 atoms, 7 bands, 5,597 irreducible k-points): 79 s on 32 vCPUs (Intel Xeon).", "Together these used 1.9 vCPU-hours."]}}